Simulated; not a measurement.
{"formula": "Mn3O5", "space_group": "P-1", "property": "surface energy and work function", "of": {"face": "(0 1 -2)", "termination": "O, with O at 0.63 Å and O at 0.73 Å beneath it as cut"}, "method": {"name": "r²SCAN on a slab", "program": "dft", "known_error": "In our r²SCAN tests on four faces of Fe and Ni, work functions were 0.25 to 1.0 eV too low, and Fe's mean surface energy matched measurement; other magnets' are untested."}, "notes": ["The slab was started in the crystal's magnetic order, and no other was tried at the face.", "The surface stress is rough: in our test on one face of a metal, it went from 0.8 to 1.9 N/m with the mesh and the thickness.", "The moments are sizes, for each element's outermost atoms, however deep those lie. Each is within a sphere whose radius is about 0.4 of its atom's shortest bond, so a change in that bond at the face changes the value by that alone.", "The cut breaks 16.8 Mn–O (1.94 to 2.29 Å) bonds per nm², for the two new faces together.", "The slab's atoms weren't shaken in DFT, so any distortion that orders the orbitals at the face may have been missed. In our tests with a U on six faces whose ions have a choice of orbitals, shaking lowered two surface energies, by 12 and 23%.", "The slab is bare and stoichiometric. A learned potential (PET-OMat) chose its cut and starting positions, from which r²SCAN relaxed it. A reconstruction may have been missed, and no other thickness was tried.", "The remaining notes are on the crystal's structure and ground state.", "Without a U, r²SCAN can turn an insulating oxide or halide with moments into a metal.", "r²SCAN can give a metal moments that are too large, or that the real one lacks, and can choose the wrong order.", "r²SCAN's large moments on Mn made several metals' volumes over 5% too large in our tests."], "caution": "Some of these results are doubtful; see the notes after them.", "values": {"surface_energy_J_per_m2": 0.74, "work_function_eV": null, "tensile_surface_stress_averaged_over_directions_N_per_m": -0.2, "outer_atoms_move_out_from_slab_middle_A": {"O": -0.17}, "moment_within_spheres_of_topmost_atoms_μB": {"Mn": 3.04}, "their_moment_within_spheres_in_the_crystal_μB": {"Mn": {"least": 2.77, "greatest": 3.1}}}, "structure": {"cell": {"a": 4.92, "b": 5.38, "c": 7.332, "alpha": 108.61, "beta": 93.87, "gamma": 115.34}, "sites": [["Mn", "1a", 0, 0, 0], ["Mn", "1b", 0, 0, 0.5], ["Mn", "2i", 0.378, 0.7369, 0.2826], ["Mn", "2i", 0.3735, 0.7623, 0.7886], ["O", "2i", 0.0215, 0.3691, 0.1586], ["O", "2i", 0.2101, 0.9964, 0.2312], ["O", "2i", 0.2698, 0.8594, 0.5699], ["O", "2i", 0.3433, 0.3882, 0.6519], ["O", "2i", 0.4056, 0.1691, 0.9587]], "relaxed_in": "r²SCAN", "starting_structure": "a guess, made by putting other elements into another crystal's structure, and relaxing or resizing it with learned potentials", "slab": {"atoms": 64, "thickness_A": 13.6, "surface_cell": {"a": 4.92, "b": 9.65, "gamma": 88.9}}}, "ground_state": {"method": "r²SCAN", "program": "dft", "energy_above_hull_meV_per_atom": 29, "magnetic_order": "ferrimagnetic"}, "notes_on_the_results": {"notes": ["The crystal has next to no gap, but the slab has one of 0.40 eV, and its Fermi level is taken at the middle of that. So its levels are unreliable, and aren't given as values.", "By its gap, even the slab's middle seems to have lost the crystal's carriers. So the surface energy and stress may depend on the slab's thickness, and needn't be a thick crystal's.", "In r²SCAN+U (U = 1.7 eV on Mn) the crystal is a metal. Here it's relaxed and cut without the U, which our slabs keep only for closed shells, or for magnets with a clear gap. The slab's d or f electrons may still have settled in other orbitals than the crystal's, which isn't checked directly.", "The remaining notes are on the crystal's structure and ground state.", "Against the structure on which the magnetic orders were first compared, the lowest one's relaxation strains the crystal by up to 1.7% and shifts atoms by up to 0.04 Å."]}, "run_times": {"this_property": ["The learned potential PET-OMat, first guess at the structure, which DFT may not use (16 atoms): 12 s on 4 vCPUs (AMD EPYC).", "The learned potential PET-OMat, screening and relaxations of candidate slabs, 6 runs: from 10 s (at most 96 atoms) to 9.8 min (at most 96 atoms, 16 faces) on 16 vCPUs, summing to 19 min.", "r²SCAN relaxation in a fixed cell, 2 runs (spin-polarised, cell with vacuum): 4.4 min (64 atoms, 32 k-points, 8 steps) and 8.9 min (112 atoms, 20 k-points, 10 steps) on 16 vCPUs (AMD EPYC).", "r²SCAN relaxation in a fixed cell (128 atoms, 16 k-points, spin-polarised, cell with vacuum, 9 steps): 9.5 min on 32 vCPUs (AMD EPYC).", "r²SCAN single point, 5 runs (spin-polarised): from 63 s (16 atoms, 1,320 k-points) to 8.3 min (112 atoms, 35 k-points, cell with vacuum) on 16 vCPUs (AMD EPYC), summing to 17 min.", "r²SCAN single point (128 atoms, 30 k-points, spin-polarised, cell with vacuum): 7.9 min on 32 vCPUs (AMD EPYC).", "r²SCAN single point with band energies, 2 runs (spin-polarised, cell with vacuum): 3.6 min (64 atoms, 66 k-points, bands at 22 k-points) and 10 min (112 atoms, 35 k-points, bands at 17 k-points) on 16 vCPUs.", "r²SCAN single point with band energies (128 atoms, 30 k-points, bands at 14 k-points, spin-polarised, cell with vacuum): 10 min on 32 vCPUs (Intel Xeon).", "Together these used 32 vCPU-hours.", "These runs were for 3 cuts of its faces together."]}}